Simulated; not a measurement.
{"subject": "A step of wet etching: the Si–H bond of SiH₂(SiH₃)–H, attacked in water by water, helped by H₃PO₄, with 3 further water molecules", "context": "The cluster is a free molecule that stands for one site of silicon, with no lattice to hold it. The etchant is met in hot phosphoric acid. Clusters and etchants are crossed systematically, so this needn't be a workable etch, and one step's rate isn't a film's etch rate.", "cluster_smiles": "[SiH3][SiH2:1][H:2]", "etchant_smiles": "[OH2:3].OP(O)(O)=O", "numbered_atoms": "1 is the centre, 2 leaves it, and 3 or an atom like it attacks. Protons on N, O, S and halogens are free to move, so the names are of the starting forms.", "total_charge": 0, "method": {"search": "A learned potential (OrbMol-v2), with a correction for the solvent that we fitted to DFT, searched at random for the complexes, intermediates and saddles, with protons passing directly or by way of the other molecules. It kept only paths on which the named etchant breaks the named bond, though a water may bind the centre too, and which leave the cluster's other bonds whole. So an attack by another of the molecules, on another bond or on a capping group may be faster. Most of that search ran on a quicker network that we taught to copy the potential, which then refined the lowest. All structures are closed shells, so no path by way of radicals, or of the solid's own electrons and holes, was searched.", "structures_and_vibrations": "B3LYP-D4 in PySCF, in a C-PCM continuum of water with SMD's radii (but at least 2 Å for metals), then converged the lowest candidates, followed each saddle downhill to both its ends by relaxations in short steps, and gave the vibrations, by differences of its forces. Its basis is def2-SVP on H to F, and def2-TZVP on heavier atoms without the main groups' f functions, with diffuse functions on N, chalcogens and halogens. Every structure, vibration and energy here is from DFT or beyond. ", "energies": "Final energies are single points by PySCF, in the def2-TZVPD basis with density fitting, in SMD's continuum of water at 25 °C, with SMD18's radii for Br and I and at least 2 Å for each metal. Elements past Kr have def2's scalar-relativistic core potentials, and there is no other relativity, no spin–orbit coupling and no counterpoise correction. The second continuum is C-PCM, with 1.2 times the van der Waals radii (1.32 Å for H, and at least 2.4 Å for metals) and no surface tensions. The values in a vacuum are on the same structures. There most ions with two or more negative charges don't bind their last electrons, which only the basis holds in. CCSD(T) is a composite estimate of its basis limit in a vacuum, with ωB97M-V's solvation energy added: Hartree–Fock in quadruple zeta, MP2's correlation extrapolated from triple and quadruple zeta (both by PySCF), and Psi4's DLPNO-CCSD(T) less its local MP2 in triple zeta, with its normal cut-offs, but for a tight one on pairs and looser ones on triples. The bases are jun-cc-pV(n+d)Z for H, B to F and Al to Cl, cc-pwCVnZ for the d block, and aug-cc-pwCVnZ less its highest diffuse shell for the heavier p block, with core potentials from Cu on. The d block's outer cores and the heavier p block's d shells are correlated, and other cores are frozen. On 14 small reactions of ours, the local approximation was 0.014 eV (0.6% of their mean size) from canonical CCSD(T) on average, and at most 0.04 eV (3%), and bound every complex a little too weakly.", "charges_and_bond_orders": "Charges, Wiberg's bond orders (both in intrinsic atomic orbitals) and frontier levels are ωB97M-V's in SMD. Atoms are numbered by their lines in that point's own structure, and angles are in degrees.", "free_energies": "A free energy adds to each method's energy the zero-point and thermal terms of a rigid rotor and harmonic oscillator, with Grimme's free-rotor entropy for soft modes, at 1 mol/L. Each state is the lowest arrangement that was found for it, with no symmetry number or entropy of conformers, so values are for one bond. Changes of conformer and of hydrogen bonds, the moves of protons away from an intermediate's centre or within the reactants' and products' complexes, and a metal's uptake of water are all taken to be fast.", "barriers_and_rates": "The barrier is the largest rise in free energy along the path, from the separate reactants, their complex, or any intermediate that is reached before that rise's top. B3LYP-D4, with estimated thermal terms, judges which minima off the path are so reached. But where such a minimum seemed deep enough to raise the barrier, and its way in lay within about 30 kJ/mol of that top, ωB97M-V at 25 °C settles it for all methods. Every method's barrier is along the path that is lowest by ωB97M-V, which needn't be its own lowest. Rates are Eyring's, with no tunnelling or recrossing. The continuum is that of pure water at 25 °C at every temperature, which is a rough stand-in for a hot or concentrated bath, and its own entropy is counted in the energy. Bringing molecules together costs a gas's entropy here, so a barrier from the separate reactants probably grows too fast with temperature, by roughly 15 kJ/mol in 100 K, and these rates give no reliable activation energy."}, "known_errors": "These calculations missed their check against measurements, in every method. On 31 measured rates of molecules in water, ωB97M-V's barriers are 13 kJ/mol (17%) off on average, which is over a hundredfold in rate. It orders 49 of 53 clearly different pairs of molecules' rates rightly, but its differences are about as far off as the measured ones are large. Against 19 etch rates of Si, Ge and their compounds, each taken as one site's barrier, it's 27 kJ/mol (30%) off, and orders only 16 of 21 clear pairs rightly, so it doesn't predict selectivities. Its 22 activation energies are 30 kJ/mol (51%) too low on average. No molecule tested an oxidation, fluoride's attack on Si, or any bond of Si or Ge but Si–O, and nothing tested HfO₂, ZrO₂, a low-k film or any III–V compound but AlN. For Si–Si and Si–H bonds, ωB97M-V's barriers are 4 kJ/mol (5%) off on average against five etch rates of silicon, in baths with no oxidant. Water's own path also runs in such a bath, so a barrier above water's doesn't mean that this etchant slows the step. In our own tests, three new searches in place of the one, with an earlier and less thorough way of following them up, moved 102 barriers by 4 kJ/mol (6%) on average, 13 of them by over 10, and by at most 26. Converging and vibrating the structures again in a triple-zeta basis on every atom moved 21 smaller cases' barriers by 1.2 kJ/mol (1.4%) on average, and by at most 4. The forces leave out the grid's response. Adding it, on a finer grid, moved 34 structures' free energies by 0.3 kJ/mol on average (0.4% of a typical barrier), and by at most 3.", "separate_reactants": {"about": "The zero of every level is the cluster alone at 1 mol/L, and the etchant together with its waters at 1 mol/L, each in the continuum.", "cluster": {"centre": "Si2", "centre's_charge": 0.39, "centre's_neighbours": [{"atoms": "Si2–H6", "group": "H, which leaves", "length_ang": 1.487, "bond_order": 0.96, "charge": -0.13}, {"atoms": "Si2–Si1", "group": "SiH₃", "length_ang": 2.348, "bond_order": 1.01, "charge": 0.39, "angle_from_the_leaving_atom": 110}, {"atoms": "Si2–H7", "group": "H", "length_ang": 1.487, "bond_order": 0.96, "charge": -0.13, "angle_from_the_leaving_atom": 109}, {"atoms": "Si2–H8", "group": "H", "length_ang": 1.487, "bond_order": 0.96, "charge": -0.13, "angle_from_the_leaving_atom": 109}], "highest_filled_eV": -10.248, "lowest_empty_eV": 1.155}, "etchant_with_its_waters": {"molecules": "H₃PO₄ + 4 H₂O", "highest_filled_eV": -11.133}}, "mechanism": "direct: no adduct of the new group was found to lie on the path", "lowest_path_found": [{"point": "the reactants' complex", "molecules": "H₃PO₄ + Si₂H₆ + 4 H₂O", "free_energy_at_25_C_kJ_per_mol": {"ωB97M-V": 31.3, "PBE0-D3(BJ)": 31.3, "r²SCAN-D4": 32.9, "LC-ωPBE-D3(BJ)": 31.6, "ωB97M-V in C-PCM": 39.5}, "energy_without_thermal_terms_by_ωB97M-V_kJ_per_mol": -21.4, "centre": "Si2", "centre's_charge": 0.39, "centre's_neighbours": [{"atoms": "Si2–H3", "group": "H, which leaves", "length_ang": 1.485, "bond_order": 0.96, "charge": -0.13}, {"atoms": "Si2–Si1", "group": "SiH₃", "length_ang": 2.353, "bond_order": 1.01, "charge": 0.39, "angle_from_the_leaving_atom": 111}, {"atoms": "Si2–H16", "group": "H", "length_ang": 1.485, "bond_order": 0.97, "charge": -0.13, "angle_from_the_leaving_atom": 109}, {"atoms": "Si2–H17", "group": "H", "length_ang": 1.489, "bond_order": 0.95, "charge": -0.14, "angle_from_the_leaving_atom": 108}]}, {"point": "saddle 1", "what": "Between the two ends of its descents, Si2–O12 forms, Si2–H3 breaks, H22 moves from O8 to O11, H26 moves from O11 to H3 and H28 moves from O12 to O4.", "unstable_mode_per_cm": "789i", "that_mode_mostly_changes": ["O11–H26", "H3–H26"], "free_energy_at_25_C_kJ_per_mol": {"ωB97M-V": 136.0, "PBE0-D3(BJ)": 126.3, "r²SCAN-D4": 118.7, "LC-ωPBE-D3(BJ)": 132.2, "ωB97M-V in C-PCM": 146.8}, "energy_without_thermal_terms_by_ωB97M-V_kJ_per_mol": 85.6, "centre": "Si2", "centre's_charge": 0.63, "centre's_neighbours": [{"atoms": "Si2–H3", "group": "H, which leaves", "length_ang": 1.735, "bond_order": 0.39, "charge": -0.21}, {"atoms": "Si2–Si1", "group": "SiH₃", "length_ang": 2.342, "bond_order": 0.98, "charge": 0.39, "angle_from_the_leaving_atom": 88}, {"atoms": "Si2–O12", "group": "OH₂", "length_ang": 1.946, "bond_order": 0.37, "charge": -0.72, "hydrogen_bonds_accepted": 0, "angle_from_the_leaving_atom": 176}, {"atoms": "Si2–H16", "group": "H", "length_ang": 1.473, "bond_order": 0.93, "charge": -0.15, "angle_from_the_leaving_atom": 90}, {"atoms": "Si2–H17", "group": "H", "length_ang": 1.479, "bond_order": 0.93, "charge": -0.13, "angle_from_the_leaving_atom": 86}], "other_changing_bonds": [{"atoms": "H3–H26", "length_ang": 0.977, "bond_order": 0.41}, {"atoms": "O4–H28", "length_ang": 1.477, "bond_order": 0.22}, {"atoms": "O8–H22", "length_ang": 1.527, "bond_order": 0.18}, {"atoms": "O11–H22", "length_ang": 1.028, "bond_order": 0.65}, {"atoms": "O11–H26", "length_ang": 1.277, "bond_order": 0.38}, {"atoms": "O12–H28", "length_ang": 1.048, "bond_order": 0.61}]}, {"point": "the products' complex", "molecules": "H₃PO₄ + Si₂H₆O + H₂ + 3 H₂O", "free_energy_at_25_C_kJ_per_mol": {"ωB97M-V": -25.2, "PBE0-D3(BJ)": -22.9, "r²SCAN-D4": -30.5, "LC-ωPBE-D3(BJ)": -25.6, "ωB97M-V in C-PCM": -25.6}, "energy_without_thermal_terms_by_ωB97M-V_kJ_per_mol": -54.3, "centre": "Si2", "centre's_charge": 0.85, "centre's_neighbours": [{"atoms": "Si2–H3", "group": "H₂, which leaves", "length_ang": 4.162, "bond_order": 0, "charge": 0.01}, {"atoms": "Si2–Si1", "group": "SiH₃", "length_ang": 2.353, "bond_order": 0.97, "charge": 0.33}, {"atoms": "Si2–O12", "group": "OH", "length_ang": 1.667, "bond_order": 0.74, "charge": -0.9, "hydrogen_bonds_accepted": 1}, {"atoms": "Si2–H16", "group": "H", "length_ang": 1.488, "bond_order": 0.91, "charge": -0.17}, {"atoms": "Si2–H17", "group": "H", "length_ang": 1.484, "bond_order": 0.93, "charge": -0.15}]}], "barrier": {"at_25_C_kJ_per_mol": {"ωB97M-V": 136.0, "PBE0-D3(BJ)": 126.3, "r²SCAN-D4": 118.7, "LC-ωPBE-D3(BJ)": 132.2, "ωB97M-V in C-PCM": 146.8}, "range_over_the_methods_kJ_per_mol": 28.1, "that_range_as_percent_of_ωB97M-V's_barrier": 21, "by_ωB97M-V_it_runs": "from the separate reactants to saddle 1", "its_parts_by_ωB97M-V_kJ_per_mol": {"energy_in_a_vacuum": 96.7, "the_continuum": -11.1, "zero_point_energy": -0.8, "thermal_enthalpy": -1.9, "minus_T_times_entropy": 53.0}, "the_same_rise_by_the_structures'_B3LYP-D4_kJ_per_mol": 138.2}, "rates": [{"celsius": 25, "barrier_by_ωB97M-V_kJ_per_mol": 136.0, "log10_of_the_rate_per_second_with_1_mol_per_L_of_etchant": {"ωB97M-V": -11.0, "PBE0-D3(BJ)": -9.3, "r²SCAN-D4": -8.0, "LC-ωPBE-D3(BJ)": -10.4, "ωB97M-V in C-PCM": -12.9}, "log10_of_the_dilute_rate_constant_from_the_separate_reactants_by_ωB97M-V_L_per_mol_s": -11.0}, {"celsius": 80, "barrier_by_ωB97M-V_kJ_per_mol": 146.2, "log10_of_the_rate_per_second_with_1_mol_per_L_of_etchant": {"ωB97M-V": -8.8, "PBE0-D3(BJ)": -7.3, "r²SCAN-D4": -6.2, "LC-ωPBE-D3(BJ)": -8.2, "ωB97M-V in C-PCM": -10.4}}, {"celsius": 160, "barrier_by_ωB97M-V_kJ_per_mol": 161.2, "log10_of_the_rate_per_second_with_1_mol_per_L_of_etchant": {"ωB97M-V": -6.5, "PBE0-D3(BJ)": -5.3, "r²SCAN-D4": -4.4, "LC-ωPBE-D3(BJ)": -6.0, "ωB97M-V in C-PCM": -7.8}}], "net_reaction": {"about": "That bond's reaction with the neutral reagent, between separate molecules in the continuum with no explicit water, each at 1 mol/L but for water, which is pure. Against eight measured equilibria, ωB97M-V's net reactions are 28 kJ/mol (109%) too favourable for the four in which HF replaces a borate's OH, and 6 (47%) off on average for the rest.", "smiles": "O + [SiH3][SiH3] >> O[SiH2][SiH3] + [H][H]", "free_energy_at_25_C_kJ_per_mol": {"ωB97M-V": -48.6, "PBE0-D3(BJ)": -41.0, "r²SCAN-D4": -51.8, "LC-ωPBE-D3(BJ)": -44.6, "CCSD(T)": -47.4, "ωB97M-V in C-PCM": -56.1}, "energy_without_thermal_terms_by_ωB97M-V_kJ_per_mol": -36.1}, "other_saddles_or_held_points": {"about": "These are the structures' own B3LYP-D4 energies, with no thermal terms, above the reactants' complex. None is on the paths above.", "list": [{"between": ["the reactants' complex", "an adduct"], "is_a_saddle": true, "energy_kJ_per_mol": 124.3, "changing_bonds_ang": ["Si–H 1.57", "Si–O 1.83", "O–H 1.05", "O–H 1.47"]}, {"between": ["the products' complex", "an adduct"], "is_a_saddle": true, "energy_kJ_per_mol": 127.3, "changing_bonds_ang": ["Si–H 1.73", "H–H 1.11", "O–H 1.12", "O–H 1.44", "O–H 1.05"]}]}, "starts_in_the_search": 9129, "series": ["Si–H, with H or SiH₃ on the centre, in which what changes is the number of SiH₃ groups on the centre", "Si(SiH₃)–H, with H or OH on the centre, in which what changes is the number of OH groups on the centre", "Si(SiH₃)–H, with H or F on the centre, in which what changes is the number of F groups on the centre", "SiH₂(SiH₃)–H with each etchant"], "structures_ang": {"the separate cluster": ["Si 0.959 0.636 -0.232", "Si -0.959 -0.636 0.233", "H 0.786 1.385 -1.506", "H 1.211 1.614 0.860", "H 2.148 -0.247 -0.360", "H -1.225 -1.594 -0.873", "H -0.777 -1.407 1.492", "H -2.143 0.249 0.387"], "the reactants' complex": ["Si 1.447 -2.424 -1.198", "Si 3.240 -0.901 -1.158", "H 2.774 0.489 -1.395", "O -2.809 0.024 0.377", "O -1.045 -1.393 1.603", "P 0.184 -0.637 2.226", "O -0.376 0.588 3.051", "O 0.994 -1.532 3.077", "O 1.050 -0.053 1.046", "O -1.698 0.419 -2.156", "O 0.018 1.772 -0.526", "O -1.667 2.308 1.536", "H 0.174 -1.745 -1.547", "H 1.694 -3.477 -2.221", "H 1.288 -3.096 0.116", "H 3.956 -0.954 0.143", "H 4.220 -1.237 -2.227", "H -2.654 0.901 0.786", "H -2.508 0.132 -0.554", "H -1.741 -0.833 1.096", "H -0.886 1.284 2.528", "H 0.634 0.638 0.437", "H -2.194 0.863 -2.862", "H -1.315 -0.373 -2.567", "H -0.543 1.345 -1.219", "H 0.687 2.295 -0.993", "H -1.875 3.208 1.830", "H -1.048 2.386 0.771"], "saddle 1": ["Si 0.122 -1.393 -2.029", "Si 0.976 0.772 -1.771", "H -0.388 1.351 -2.675", "O 2.206 -0.314 1.594", "O -2.042 0.461 3.116", "P -1.223 0.832 1.774", "O -1.163 -0.519 0.930", "O -2.031 1.802 0.953", "O 0.136 1.247 2.250", "O 0.457 -2.484 1.825", "O -2.296 1.854 -1.588", "O 2.579 0.153 -0.858", "H 0.564 -1.890 -3.362", "H 0.635 -2.334 -1.002", "H -1.361 -1.394 -2.011", "H 0.598 1.652 -0.653", "H 1.800 1.361 -2.848", "H 1.775 -1.192 1.678", "H 1.480 0.316 1.861", "H -2.971 0.226 2.954", "H -0.589 -1.239 1.306", "H -2.168 1.829 -0.568", "H 0.493 -3.231 1.206", "H 0.273 -2.874 2.695", "H -2.499 2.776 -1.820", "H -1.193 1.578 -2.169", "H 3.370 0.711 -0.949", "H 2.459 -0.056 0.162"], "the products' complex": ["Si -2.446 -0.136 -0.137", "Si -1.367 -1.775 -1.436", "H -1.869 1.998 -3.119", "O 0.375 3.135 0.387", "O 1.665 -0.311 0.042", "P 1.780 0.096 1.476", "O 3.167 0.802 1.791", "O 1.689 -1.088 2.483", "O 0.731 1.145 1.946", "O 0.059 -2.974 1.941", "O 0.979 1.648 -1.793", "O 0.046 -2.281 -0.711", "H -1.694 1.141 -0.128", "H -2.581 -0.615 1.265", "H -3.808 0.123 -0.679", "H -1.095 -1.264 -2.807", "H -2.215 -2.988 -1.548", "H 1.047 3.824 0.511", "H 0.582 2.712 -0.489", "H -1.801 1.294 -3.400", "H 3.951 0.340 1.446", "H 1.008 -1.837 2.278", "H -0.053 -2.861 0.966", "H -0.817 -2.807 2.323", "H 1.211 0.879 -1.221", "H 0.166 1.392 -2.255", "H 0.596 1.971 1.339", "H 0.695 -1.564 -0.469"]}, "run_times": ["search by a learned potential (OrbMol-v2) plus a model of solvation (28 atoms): 865 s on 32 vCPUs (AMD EPYC).", "convergence of saddles, with the descents to their ends, by B3LYP-D4 in C-PCM water, in PySCF, 3 runs (28 atoms): 721 to 942 s each on 8 vCPUs (AMD EPYC).", "relaxation of the lowest candidates by B3LYP-D4 in C-PCM water, in PySCF, 3 runs (20 to 28 atoms): 182 to 737 s each on 8 vCPUs (AMD EPYC).", "vibrations by B3LYP-D4 in C-PCM water, in PySCF, 3 runs (28 atoms): 558 to 947 s each on 32 vCPUs (AMD EPYC).", "def2-TZVPD single points in PySCF, in four functionals in SMD water, and in ωB97M-V also in C-PCM and a vacuum, 10 runs (2 to 28 atoms): 5 to 1,217 s each on 4 vCPUs (AMD EPYC, Intel Xeon).", "search by a learned potential (OrbMol-v2) plus a model of solvation, 4 runs (2 to 9 atoms): 10 to 26 s each on 4 vCPUs (AMD EPYC).", "relaxation of the lowest candidates by B3LYP-D4 in C-PCM water, in PySCF, 4 runs (2 to 9 atoms): 12 to 35 s each on 4 vCPUs (AMD EPYC).", "vibrations by B3LYP-D4 in C-PCM water, in PySCF, 4 runs (2 to 9 atoms): 4 to 72 s each on 4 vCPUs (AMD EPYC).", "search by a learned potential (OrbMol-v2) plus a model of solvation (20 atoms): 636 s on 16 vCPUs (Intel Xeon).", "vibrations by B3LYP-D4 in C-PCM water, in PySCF (20 atoms): 343 s on 16 vCPUs (AMD EPYC)."]}